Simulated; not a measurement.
{"formula": "Al2Ti7O15", "space_group": "C2/m", "property": "thermal expansion", "method": {"name": "harmonic phonons by finite displacements in r²SCAN+U", "program": "Our DFT code for the forces and phonopy 4.13 for the interpolation, with our own scripts for the force constants and sums", "known_error": "In our tests of r²SCAN, 11 of 136 crystals with a measured structure had an imaginary mode, and in 7 crystals whose lowest mode was at 20i to 73i cm⁻¹, VASP's lay within 9 cm⁻¹ of it."}, "notes": ["The electrons are smeared by 0.15 eV, which weakens any anomaly that comes from the Fermi surface.", "r²SCAN can invent an imaginary mode in a magnetic metal: in our test it gave a stable ferromagnet (hcp Co) a large one, in two programs.", "The k-points can move a metal's low modes far: in our tests a denser mesh raised one by half in one metal, and made a large imaginary one real in another.", "The spectrum is that of this magnetic state, and weak moments that the real metal lacks could hide an instability.", "Wavevectors q are in the reciprocal axes of the conventional cell.", "The remaining notes are on the crystal's structure and ground state.", "r²SCAN+U can choose the wrong magnetic order, or give one to a crystal that really has none.", "A U can give moments to a compound with one d electron that really has none, as it does the metal SrVO₃, and VO₂, whose ions really pair."], "caution": "Some of these results are doubtful; see the notes after them.", "values": {"mean_linear_expansion_at_300_K_1e-6_per_K": null}, "structure": {"cell": {"a": 18.06, "b": 2.984, "c": 9.484, "beta": 98.8}, "sites": [["Al", "4i", 0.1586, 0, 0.723], ["Ti", "2a", 0, 0, 0], ["Ti", "4i", 0.1884, 0, 0.3843], ["Ti", "4i", 0.3219, 0, 0.9525], ["Ti", "4i", 0.4907, 0, 0.6511], ["O", "2c", 0, 0, 0.5], ["O", "4i", 0.0074, 0, 0.2121], ["O", "4i", 0.1878, 0, 0.1869], ["O", "4i", 0.2003, 0, 0.9072], ["O", "4i", 0.2259, 0, 0.6017], ["O", "4i", 0.3829, 0, 0.6076], ["O", "4i", 0.3924, 0, 0.3047], ["O", "4i", 0.4255, 0, 0.9907]], "relaxed_in": "r²SCAN+U (U = 1.4 eV on Ti)", "starting_structure": "a measured one from the Crystallography Open Database"}, "ground_state": {"method": "r²SCAN+U", "program": "our DFT code", "energy_above_hull_meV_per_atom": 13, "magnetic_order": "antiferromagnetic", "kind_of_order_is_decided_in_this_method": false}, "notes_on_the_results": {"notes": ["No expansion was calculated, since the quasi-harmonic approximation needs every phonon to be real.", "The imaginary modes weren't calculated again with more k-points, although too few can make one where the bands are steep.", "There are imaginary modes at 6 of the 12 wavevectors that were calculated. The lowest calculated mode is 1235i cm⁻¹ at q = (1/2, 1/2, 1/2). It has 93% of its kinetic energy on O, and moves the atoms mostly along b. O moves furthest. So the crystal, as calculated, would distort at 0 K. But the noise in the force constants is put at 0.97 eV/Å², far above the usual. With a Hubbard U that can mean that the slightest shifts rearrange the electrons, so that the forces aren't proportional to them. The size of that frequency then means little.", "With a Hubbard U, so large an imaginary mode, beside unusually noisy force constants, probably means that the electrons' calculated state is itself unstable, or nearly so, to an order of charges or orbitals that its cell or symmetry leaves out. It then doesn't show that the real crystal distorts. So none of its frequencies counts as a value.", "The remaining notes are on the crystal's structure and ground state.", "The magnetic order is undecided, since the lowest states are too close to rank with confidence.", "The crystal comes out as a metal with its U, which suits insulators: a U favours moments, and an order of charges or orbitals that would open a gap can be missed."]}, "run_times": {"this_property": ["Our DFT code, r²SCAN+U single point, 258 runs (spin-polarised): from 2.0 min (48 atoms, 72 k-points) to 27 min (144 atoms, 24 k-points) on 16 vCPUs, summing to 24 h.", "Our DFT code, r²SCAN+U single point, 109 runs (288 atoms, 12 k-points, spin-polarised): 7.5 to 18 min each on 32 vCPUs (AMD EPYC), summing to 23 h.", "phonopy, phonon spectrum and thermal properties from given force constants (24 atoms): 4 s on 4 vCPUs (AMD EPYC).", "phonopy, phonon density of states from given force constants (24 atoms): 2 s on 4 vCPUs (AMD EPYC).", "Together these used 1116 vCPU-hours."]}}